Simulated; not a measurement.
{"formula": "CaC2", "space_group": "R-3m", "property": "band gap", "method": {"name": "HSE06, without phonons or spin–orbit coupling, but for the values that name the coupling", "program": "dft", "known_error": "In our tests on crystals other than halides to which it gave 4 to 6 eV, HSE06 missed 14 measured band gaps by 0.4 eV on average, nearly always too narrow, and 28 edges of absorption by as much, either way."}, "notes": ["Coordinates of k are in the reciprocal axes of the conventional cell."], "values": {"band_gap_eV": 4.07, "gap_type": "indirect", "valence_top_at": "zone-boundary point k = (0, 0, 1.5)", "conduction_bottom_at": "zone-boundary point k = (0, 0.5, 1)", "least_direct_gap_eV": 5.16, "least_direct_gap_at": "zone-boundary point k = (0, 0.5, 1)", "band_gap_with_spin_orbit_eV": 4.07}, "structure": {"cell": {"a": 3.862, "c": 11.784}, "sites": [["Ca", "3a", 0, 0, 0], ["C", "6c", 0, 0, 0.4471]], "relaxed_in": "r²SCAN", "starting_structure": "a calculated one from the Materials Project"}, "ground_state": {"method": "r²SCAN", "program": "dft", "energy_above_hull_meV_per_atom": 142, "band_gap_eV": 3.1, "magnetic_order": "none"}, "notes_on_the_results": {"notes": ["Spin–orbit coupling doesn't change the gap in r²SCAN on this structure, and so is taken not to change HSE06's.", "The remaining notes are on the crystal's structure and ground state.", "Another structure of this formula, one from the Materials Project in space group C2/c, lies 52 meV per atom below the crystal."]}, "run_times": {"this_property": ["HSE06 single point with band energies (3 atoms, 100 k-points, bands at 2 k-points): 4 s on 16 vCPUs (Intel Xeon).", "r²SCAN+SOC single point with band energies (3 atoms, 196 k-points, with a search for the band edges over many further k-points): 4 s on 4 vCPUs (AMD EPYC).", "Together these used 80 vCPU-seconds.", "Of these, the runs added for a study of the band edges with spin–orbit coupling (methods run: r²SCAN+SOC) used 16 vCPU-seconds.", "A calculation may also rest on runs that weren't added for it."]}}